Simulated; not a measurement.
{"formula": "WH", "space_group": "P6_3/mmc", "property": "Seebeck coefficient against doping and temperature", "of": {"carriers": "electrons"}, "method": {"name": "Boltzmann equation at a constant relaxation time, on HSE06's bands with spin–orbit coupling, as our own script fitted them to its levels and r²SCAN's", "program": "The DFT code and BoltzTraP2 26.3.1", "known_error": "In our tests on five undoped semimetals at 300 K, it had the wrong sign in two, and missed the measured coefficients by 8 to 79 μV/K, while it gave another, Fe₂VAl, a false gap of about 1 eV. In later tests with the DFT code on ScAs and WSi₂, whose bands overlap by over 1 eV, it had the right signs, and missed their small coefficients by up to 7 μV/K. Our only test on a doped crystal whose bands overlap by over 0.1 eV in r²SCAN was Cu₃SbSe₄, which is really a semiconductor, and there it missed measured coefficients by up to 370 μV/K."}, "notes": ["Each mass is that of one parabolic band with as many electrons and the same conductivity or Seebeck coefficient. Those are of the electrons alone, and count the undoped crystal's own among them.", "The values without an axis are for grains of all orientations side by side.", "While one sign of carrier conducts, the coefficient depends on how the relaxation time changes with energy, and not on its length. The second set of values has scattering in proportion to the density of states, which in doped crystals missed measurements by more, nearly always falling short, and sometimes had the wrong sign. Among undoped semimetals it had the measured sign in CoSi, NbP, NbAs, TaAs and ScAs, but on r²SCAN's bands not in Fe₂VAl.", "Doping only moves the Fermi level in the static crystal's bands, which is crude at 10²¹ per cm³. Phonon drag and polarons are left out, and whether the crystal can be so doped or so heated isn't calculated."], "caution": "Some of these results are doubtful; see the notes after them.", "structure": {"cell": {"a": 2.927, "c": 4.734}, "sites": [["W", "2c", "1/3", "2/3", 0.25], ["H", "2a", 0, 0, 0]], "relaxed_in": "r²SCAN", "starting_structure": "a calculated one from the Open Quantum Materials Database"}, "values": {"seebeck_coefficient_microvolt_per_K": null}, "ground_state": {"method": "r²SCAN", "program": "dft", "energy_above_hull_meV_per_atom": 191, "magnetic_order": "none"}, "notes_on_the_results": {"notes": ["The interpolation misses further points by about 13 meV, which is more than our check allows. So the figures are only a guide, and aren't counted as this crystal's values.", "The bands are r²SCAN's, corrected by a fit to HSE06's own levels at 72 k-points. Near the edges the fit misses a point that is left out of it by about 3 meV, on average.", "The bands have an overlap of 1.69 eV, against an overlap of 1.62 eV in r²SCAN with spin–orbit coupling. A narrow gap or an overlap can change much with the method, and these results with it.", "Within 0.3 eV of their bottom, the conduction bands have minima at A (one valley). Valleys with a barrier of under 15 meV between them count as one.", "BoltzTraP2 interpolated the bands from 597 k-points that symmetry leaves distinct, and misses further points in and around the overlap by about 13 meV.", "If the real crystal has a gap, even HSE06 may leave it too narrow or closed, since the structure was relaxed without one, which can move the bonds that set it.", "The undoped crystal's own electrons and holes change the coefficient by 10 μV/K or more up to 10²¹ per cm³ at 300 K, up to 10²¹ at 600 K and up to 10²¹ at 900 K, and the second set's often at heavier doping and lower temperature too. Those values, of which some even have their sign reversed, hang on the overlap, and on giving electrons and holes the same relaxation time.", "The undoped values hang on the overlap, and the coefficient above all on the assumption that electrons and holes have the same relaxation time. At 900 K the two sets disagree even in its sign, so the bands alone don't settle it.", "The highest power factor is sought among the dopings of 10¹⁷ to 10²¹ per cm³ that give the coefficient the carriers' own sign, and leave the Fermi level within 0.5 eV of the overlap. At 300 and 600 K it is still rising at one of those limits. At 900 K there is no such doping. At 300 and 600 K its coefficient is under 100 μV/K in size, so the carriers' own conduction of heat would leave a poor thermoelectric."]}, "run_times": {"this_property": ["r²SCAN+SOC single point with band energies, 4 runs (4 atoms, 1,764 k-points): from 13 s (bands at 24 k-points) to 16 s (bands at 105 k-points) on 4 vCPUs (Intel Xeon), summing to 59 s.", "r²SCAN+SOC single point with band energies, 2 runs (4 atoms, 1,764 k-points): 5 s (bands at 272 k-points) and 8 s (bands at 245 k-points) on 16 vCPUs (Intel Xeon).", "Gaussian-process model of a hybrid's correction to the bands, 3 runs: 1 s each on 4 vCPUs (AMD EPYC), summing to 3 s.", "HSE06+SOC single point with band energies, 2 runs (4 atoms, 245 k-points, light settings): 24 s (bands at 20 k-points) and 40 s (bands at 28 k-points) on 16 vCPUs (Intel Xeon).", "BoltzTraP2, band interpolation and Boltzmann transport (4 atoms, 7 bands, 597 irreducible k-points): 19 s on 4 vCPUs (AMD EPYC).", "BoltzTraP2, band interpolation and search for valleys (4 atoms, 7 bands, 597 irreducible k-points): 11 s on 4 vCPUs (AMD EPYC).", "Together these used 27 vCPU-minutes."]}}